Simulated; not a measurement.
{"formula": "Pd3Au7", "space_group": "C2/m", "property": "orbital make-up of the electronic states", "method": {"name": "r²SCAN, with Löwdin's projections of the states", "program": "our DFT code", "known_error": "In our tests on 61 crystals, our DFT code and VASP agreed within 0.05 eV on a centre and 1 point on a share nine times in ten, but another choice of orbitals often changes a share by 10 to 60% of itself, and typically moves a centre by 0.1 eV, or by 0.3 for an early metal's d and 0.7 for a metal's p."}, "notes": ["Our DFT code projects the states on free atoms' orbitals, made orthogonal by Löwdin's method, and our own script averages over energy, so counts and shares are approximate.", "A shell's centre is the mean energy of the middle 80% of its filled states, over all its element's atoms, and its marks are the means around their 10% and 90% points. Its count includes its share of the bonds, so a formally empty shell has one too.", "Energies are from the Fermi level, and states are counted down to −12 eV. A shell may have gaps between its marks, so its centre is a mean and needn't be a level. Weight in a distant band can pull a mark far out, and the centre too.", "Densities of states are of both spins, and are converged to about 5%, except beside narrow peaks and in dips. Those at the Fermi level are averaged over about 0.1 eV, so beside a steep edge they take in its tail.", "These states are calculated without spin–orbit coupling, which would split Au 5d."], "caution": "Some of these results are doubtful; see the notes after them.", "values": {"filled_shells": {"Pd 4d": {"electrons_per_atom": 9.5, "centre_eV": -2.04, "lower_mark_eV": -4.8, "upper_mark_eV": -0.7}, "Au 5d": {"electrons_per_atom": 9.7, "centre_eV": -4.07, "lower_mark_eV": -5.9, "upper_mark_eV": -1.7}}, "states_at_the_fermi_level_per_eV_per_atom": 0.29, "mean_states_per_eV_per_atom_in_ranges_from_the_fermi_level": {"−1.5 to 0 eV": 1.29, "−0.3 to 0 eV": 0.32, "0 to 0.3 eV": 0.29, "0 to 1.5 eV": 0.26}, "shares_at_the_fermi_level_percent": {"Pd 4d": 28, "Au 5d": 25, "the rest": 47}, "states_at_the_fermi_level_per_eV_per_atom_of_its_element": {"Pd 4d": 0.27, "Au 5d": 0.1}}, "structure": {"cell": {"a": 14.585, "b": 4.098, "c": 5.718, "beta": 102.4}, "sites": [["Pd", "2a", 0, 0, 0], ["Pd", "4i", 0.2001, 0, 0.6028], ["Au", "2c", 0, 0, 0.5], ["Au", "4i", 0.2002, 0, 0.1056], ["Au", "4i", 0.398, 0, 0.6958], ["Au", "4i", 0.4002, 0, 0.1972]], "relaxed_in": "r²SCAN", "starting_structure": "a calculated one from the Alexandria database"}, "ground_state": {"method": "r²SCAN", "program": "our DFT code", "energy_above_hull_meV_per_atom": 5, "magnetic_order": "none"}, "notes_on_the_results": {"notes": ["Within 1.5 eV of the Fermi level the density of states, per eV and atom and averaged over about 0.1 eV, is highest (2.06) at −1.45 eV. Within 1.5 eV of the Fermi level it is lowest (0.23) at +0.90 eV.", "The rest of the states lies in shells that aren't named, such as most elements' outer s, or in no orbital, as between the atoms. At the Fermi level it is so large that the named shells are a poor description. Most metals' empty p shells aren't projected on, so their neighbours' counts and shares take in part of that weight."]}, "run_times": {"this_property": ["Our DFT code, r²SCAN single point with density of states (10 atoms, 567 k-points, 3,468-point k-mesh for the density of states): 85 s on 16 vCPUs (AMD EPYC)."]}}